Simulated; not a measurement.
{"formula": "Y(OH)3", "space_group": "R-3", "property": "relaxed structure and formation energy", "method": {"name": "r²SCAN", "program": "dft", "known_error": "On oxides and halides in our tests, it missed measured formation enthalpies by 0.07 eV per atom and volumes by 1% on average. Its competing phases and elements may have used any of our builds. Put on one zero, their energies agreed within 0.13 meV per atom in nine of ten, but about one magnetic run in fifty ended in another state."}, "notes": ["A learned potential took the relaxation's first steps, and DFT finished it. No distortion of lower symmetry was looked for, except any that an order of spins or orbitals brings, so the crystal may be unstable against one.", "The hull is built from a list of measured and predicted phases of these elements, in the same method. Most of those were relaxed by a learned potential and then loosely by DFT, which in a few left the potential's cell as it was.", "In our tests the cohesive energies of 22 transition metals missed by 0.4 eV per atom on average, and a compound carries its elements' errors in proportion.", "The formation energy leaves out zero-point energy, which matters with so much hydrogen.", "A label such as Y1 counts that element's sites, in the structure's order.", "The formation energy is relative to hcp Y (ferromagnetic in r²SCAN, unlike the real metal; the moments lower that metal by about 40 meV per Y atom), O₂ molecules and H₂ molecules.", "The gap in r²SCAN is typically 20 to 30% too narrow, by our tests."], "values": {"formation_energy_eV_per_atom": -2.086, "energy_above_hull_meV_per_atom": 19, "cohesive_energy_eV_per_atom": 4.89, "band_gap_eV": 5.52, "gap_is_direct": false, "least_direct_gap_eV": 5.63, "density_g_per_cm3": 3.22, "volume_Å3_per_atom": 10.31, "magnetic_order": "none", "dimensions_of_bonding": 3, "is_polar": false, "nearest_neighbours_Å": {"O–H": 0.98, "Y–O": 2.26}, "neighbours": {"Y1": "6 O at 2.29 Å [YO₆ octahedron, angles 86 to 94°]", "Y2": "6 O (2 at 2.26 and 4 at 2.29 Å) [YO₆ octahedron]", "O1": "1 H at 0.98 Å and 2 Y at 2.29 Å (Y–O–Y 131°)", "O2": "1 H at 0.98 Å and 2 Y at 2.26 and 2.29 Å (Y–O–Y 132°)", "H1": "1 O at 0.98 Å, facing 1 O at 1.95 Å (O–H···O 178°)", "H2": "1 O at 0.98 Å, facing 1 O at 1.77 Å (O–H···O 176°)"}, "lowest_mixture_of_other_formulas": [{"formula": "YO(OH)", "space_group": "P2_1/m", "share_of_atoms": 0.571, "formation_energy_eV_per_atom": -2.865, "structure_is_from": "the Materials Project"}, {"formula": "H2O", "space_group": "Cmc2_1", "share_of_atoms": 0.429, "formation_energy_eV_per_atom": -1.045, "structure_is_from": "the Materials Project"}], "energy_above_that_mixture_meV_per_atom": 0}, "measured": ["Measured on Y(OH)3 (hexagonal, P63/m): density 3.81 g/cm³.", "Measured on Y(OH)3 (P63/m): density 3.9 g/cm³.", "Measured on Y(OH)3 (P63/m): formation enthalpy -2.092 eV/atom (298 K).", "Measured on Y(OH)3 (P63/m): formation enthalpy -337.6 kcal/mol (298 K).", "Measured on Y(OH)3 (P63/m): formation enthalpy -1435 kJ/mol (298 K).", "Measured on YH3O3 (P63/m): volume 8.59 Å³/atom (diffraction)."], "structure": {"cell": {"a": 11.744, "c": 7.251}, "sites": [["Y", "3a", 0, 0, 0], ["Y", "9e", 0.5, 0, 0], ["O", "18f", 0.0016, 0.1658, 0.1672], ["O", "18f", 0.0509, 0.2656, 0.6038], ["H", "18f", 0.0378, 0.7956, 0.9124], ["H", "18f", 0.0919, 0.2271, 0.6813]], "relaxed_in": "r²SCAN", "before_relaxation": {"source": "a guess, made by putting other elements into another crystal's structure, and relaxing or resizing it with learned potentials", "space_group": "R-3", "cell": {"a": 11.747, "c": 7.25}, "sites": [["Y", "3a", 0, 0, 0], ["Y", "9e", 0.5, 0, 0], ["O", "18f", 0.0016, 0.167, 0.1651], ["O", "18f", 0.0512, 0.2646, 0.6044], ["H", "18f", 0.0382, 0.795, 0.9146], ["H", "18f", 0.093, 0.2268, 0.6816]]}}, "notes_on_the_results": {"notes": ["Through its 6 O, each Y shares corners with 6 Y (Y–O–Y 131 to 132°).", "The crystal lies 19 meV per atom above another structure of this formula, a measured one (COD 4031388) in space group P6_3/m. That structure has a formation energy of −2.104 eV per atom and 8.6 Å³ per atom, and is listed with 14 atoms in its primitive cell. On its own mesh of k-points, that structure's gap is 4.4 eV in r²SCAN.", "The relaxed crystal is itself among the listed phases, one built by analogy with a form of LuO₃H₃.", "No moments survive from a start with parallel spins.", "The band gap is indirect, from a point near k = (0.96, 0.04, 0.13) to Γ. The least direct gap lies at Γ. Here k is in the reciprocal axes of the conventional cell."]}, "run_times": {"relaxation_and_ground_state": ["The learned potential PET-MAD, first guess at the structure, which DFT may not use (28 atoms): 17 s on 4 vCPUs (AMD EPYC).", "r²SCAN single point (28 atoms, 32 k-points, spin-polarised): 16 s on 4 vCPUs (Intel Xeon).", "r²SCAN single point (28 atoms, 162 k-points): 10 s on 16 vCPUs (Intel Xeon).", "r²SCAN relaxation (28 atoms, 32 k-points, 6 steps): 9 s on 16 vCPUs (Intel Xeon).", "r²SCAN single point with band energies, 2 runs (28 atoms, 32 k-points): 5 s (bands at 22 k-points) and 7 s (bands at 41 k-points) on 16 vCPUs (Intel Xeon).", "r²SCAN single point with band energies (28 atoms, 32 k-points, bands at 19 k-points): 19 s on 4 vCPUs (Intel Xeon).", "Together these used 12 vCPU-minutes."]}}